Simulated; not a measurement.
{"formula": "Ca4ZrTi3Si4O20", "space_group": "P-1", "property": "refractive index and optical absorption", "method": {"name": "r²SCAN by independent particles, moved to HSE06's gap, without excitons, local fields, phonons or spin–orbit coupling", "program": "dft", "known_error": "In our tests on 54 crystals with direct gaps over 1.2 eV, it missed the refractive index measured below the gap by 3% on average, while Abbe numbers were about a quarter too high, and absorption near the edge was often only half the measured."}, "notes": ["But for a few atoms, the crystal's cell is nearly 2 copies of a smaller one. The smaller cell's bands and phonon branches are folded into this one's zone, so a gap may be direct, or a state or mode lie at Γ, only by that folding.", "The onsets share the error of HSE06's gap. In our tests on 35 oxides of early transition metals to which it gave over 4 eV, HSE06's gap was always wider than the measured one, mostly an edge of absorption, by 1.0 eV on average.", "Coordinates of k are in the reciprocal axes of the conventional cell.", "The remaining notes are on the crystal's structure and ground state.", "In a wide-gap oxide of Ti, V, Nb, Ta, Mo or W, the gap in r²SCAN is typically 0 to 15% below the measured edge of absorption, by our tests."], "values": {"refractive_index_at_long_wavelengths": 1.9, "electronic_permittivity": 3.61, "refractive_index_at_589_nm": 1.94, "refractive_index_at_589_nm_by_polarisation": {"at 48° from b": 1.88, "at 27° from a": 1.9, "at 25° from c": 2.04}, "birefringence_at_long_wavelengths": 0.138, "birefringence_at_589_nm": 0.157, "abbe_number": 31, "onset_of_direct_absorption_at_1_per_μm_eV": 5.02, "onset_above_band_gap_eV": 0.18, "onset_of_direct_absorption_at_10_per_μm_eV": 5.2, "direct_absorption_at_589_nm_per_μm": 0, "efficiency_of_an_ideal_solar_cell_0.5_μm_thick_by_direct_absorption_percent": 0.0}, "structure": {"cell": {"a": 5.425, "b": 5.526, "c": 13.159, "alpha": 92.05, "beta": 92.8, "gamma": 106.16}, "sites": [["Ca", "2i", 0.0343, 0.6913, 0.372], ["Ca", "2i", 0.4828, 0.811, 0.1501], ["Zr", "1a", 0, 0, 0], ["Ti", "1h", 0.5, 0.5, 0.5], ["Ti", "2i", 0.2501, 0.2476, 0.2541], ["Si", "2i", 0.1946, 0.5588, 0.8676], ["Si", "2i", 0.3065, 0.9455, 0.62], ["O", "2i", 0.0901, 0.5037, 0.1937], ["O", "2i", 0.0954, 0.9541, 0.7047], ["O", "2i", 0.2185, 0.059, 0.1334], ["O", "2i", 0.2135, 0.3379, 0.9433], ["O", "2i", 0.2453, 0.6764, 0.5542], ["O", "2i", 0.2576, 0.8277, 0.932], ["O", "2i", 0.2901, 0.1719, 0.5461], ["O", "2i", 0.3023, 0.4417, 0.3771], ["O", "2i", 0.4003, 0.5462, 0.7816], ["O", "2i", 0.4125, 0.9919, 0.3172]], "relaxed_in": "r²SCAN", "starting_structure": "a calculated one from the Materials Project"}, "ground_state": {"method": "r²SCAN", "program": "dft", "energy_above_hull_meV_per_atom": 6, "magnetic_order": "none"}, "notes_on_the_results": {"notes": ["Every transition is moved up by 1.30 eV, which makes the least direct gap 4.95 eV, as in HSE06. The band gap in HSE06 is 4.85 eV, and without phonons nothing is absorbed between the two.", "The transition across r²SCAN's least direct gap, at the zone-boundary point k = (0, 0.5, −0.5), is forbidden or nearly so: its Kane energy 2|p|²/m is under 0.01 eV. The first transition at that point whose mean Kane energy is 1 eV or more lies 0.69 eV higher.", "Some polarisation reaches 1 per μm at 5.01 eV, and at 5.13 eV all of them do, a spread of 0.12 eV. The first polarisation lies at 38° from c and the last at 21° from b, 86° apart.", "Up to 12 eV, the mean ε₂, smoothed, has peaks of 4.6 at 5.8 eV and 3.6 at 11.2 eV."]}, "run_times": {"this_property": ["HSE06 single point with band energies (32 atoms, 18 k-points, bands at 10 k-points): 34 s on 16 vCPUs (AMD EPYC).", "r²SCAN single point with independent-particle optics, 2 runs (32 atoms, 50 k-points): 21 s (1 k-point for the optics, 92 empty bands) and 8.7 min (126 empty bands) on 16 vCPUs (AMD EPYC).", "Together these used 2.6 vCPU-hours."]}}